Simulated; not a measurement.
{"film": "amorphous Ga–Zn oxide (Ga:Zn = 1:1)", "defect": "one added H", "series": "Added H atoms in amorphous Ga–Zn oxide (Ga:Zn = 1:1), from site to site", "method": "Plane-wave PAW DFT in our DFT code, at the one k-point (¼, ¼, ¼) and at the film's own fixed lattice. r²SCAN found the structures, with the middle of a smooth cutoff at 330 eV in the searches and then at 540 eV. HSE06, DD-PBE0 and HISS are single points at those structures, at 510 eV. DD-PBE0 has 1/ε∞ = 0.306 of exact exchange, by the film's calculated ε∞, and HISS is a double range-separated hybrid. An even number of electrons was relaxed without spin, and then tested for a lower magnetic state in r²SCAN, but in the hybrids only at saddles with a narrow gap. \"HSE06, relaxed\" is no single point, but has each structure converged again in HSE06. At each charge DFT relaxed starting structures about the site, and for a full shell that stayed there a learned potential proposed more. The lowest form at the site was taken, which needn't be the lowest in the cell. Where hops were searched, it then settled, step by step, into any lower minimum that it reaches with its electrons kept, either over less than 0.2 eV or, if that minimum is no hop away, by a way no higher than its lowest hop. Values are for the settled form unless they say otherwise. H was searched throughout one sphere, of radius 3.5 Å about an O, so its forms lie at different places. At +1 it's a hydroxyl. At −1 it was searched as H⁻ on metal, and separately as a hydroxyl beside two electrons that metals trap within 4.2 Å of the H, and a level takes the lower of those in each method unless it says otherwise. That second search mostly began by drawing two metals together as the O between them made way. It had no learned potential, hops or settling, so how fast its form arises is unknown, and charge 0 wasn't started from it. A hop moves an O or H by over 1.5 Å to another site, or changes what an H is bonded to. It keeps any trapped electrons at every minimum and saddle on its way, and in r²SCAN has a barrier back of at least 0.15 eV. Its barrier is r²SCAN's highest saddle over the start, with no zero-point energy or correction for images. Where it has several, those within 0.1 eV of that one were tested too, and some lower ones, as where its prefactor is large. Its rate adds the waiting time over any of them that lengthens the wait by a quarter or more in some method. An untested one may still be the slowest. A rate is along that one way, and counts no time in any minimum but the start. A hop's end may fall further. A single hop may be undone, so these aren't the activation energies of diffusion. Climbing-image nudged elastic bands (NEBs) ran towards the likeliest neighbouring minima. A saddle was sought at each hump, and any that converged was relaxed down both sides, until saddles, or NEBs with no hump, joined the two ends, or a few rounds had run. The lowest hops found are given, with each sort of end in turn. Rates are from harmonic transition-state theory with quantum modes and no thermal expansion, times Skodje and Truhlar's tunnelling factor for a parabolic barrier. A prefactor is one saddle's rate divided by exp(−barrier/kT), so it includes the zero-point energy, which the barrier leaves out. Every method's rate has r²SCAN's prefactor, in which any other mode within 15 cm⁻¹ of zero counts as 15. The modes are the whole cell's, at the lower cutoff. Structures and charges are r²SCAN's. In, Ga and Zn count as bonded to O within 2.65, 2.35 and 2.5 Å, and to H within 2.45, 2.2 and 2.25. A bond to O is broken or made if it passes that by 0.15 Å on both sides. Coordinates are in Å from the O, the vacant site, the H or the middle of two H.", "film's_making": "The film is modelled by 8 cubic, periodic and stoichiometric cells of 162 atoms, with no surface and no hydrogen of their own. A learned potential cooled each from a melt, at 10 K/ps from 1,900 to 700 K, at no pressure. r²SCAN relaxed the cells to zero pressure, though a cube keeps a shear stress of about 1 GPa, and aged them: it put a vacancy (neutral, and +2) or a proton at each O, or a hydride beside each metal atom, relaxed, undid that and relaxed again, and kept any form that was over 0.04 eV lower with no O–O or metal–metal bond. A wider search can still find lower ones. A sputtered or ALD film isn't made so, and its structure may differ.", "known_errors": "At 34 sites r²SCAN's search was repeated with twice the effort and another seed. Of their 50 lowest barriers, 37 stayed within 0.05 eV. The rest moved by a median of 24%, and three several-fold, mostly as the defect began in another form. At the full cutoff and with opposite finite differences, 12 hops' r²SCAN prefactors moved by 0.08 of a decade (root mean square; 20%), but the harmonic approximation itself wasn't tested. Converged again in cells eight times as large, in r²SCAN at the lower cutoff, 61 barriers moved by 0.10 eV (root mean square; 12% of their mean), and most where the defect rearranges the film widely. Nine more had saddles whose filled level lay over r²SCAN's conduction edge or within 0.3 eV of it, and at least four of those ionised. Even with their electrons kept at the defect, the nine fell by 25% on average (17% in HSE06 at those structures), and two by over 75%. At the same structures, 31 r²SCAN barriers differed in VASP by 0.05 eV (root mean square; 6%). Against the RPA at the same structures, 36 barriers of defects with H were on average 12% lower in r²SCAN, and 7 to 8% in HSE06 and DD-PBE0, while HISS's scattered by 12%. For 24 of bare vacancies, the root mean square difference was 5% in HSE06 and DD-PBE0, 10% in r²SCAN and 14% in HISS. ", "lab_check": "We found no measurement of single hops in a film, or of H⁻'s, so only H⁺'s long-range diffusion was tested. For H⁺ in crystalline In₂O₃, HSE06's diffusivity at 450 °C was 6 times the measured one, within our bar of 30 times, but its activation energy was 44% (0.21 eV) too high, which misses our bar of 25%. In amorphous InGaZnO₄, HSE06's diffusivity (a geometric mean of eight cells) was off from four measured ones by a factor of 12 (from the logarithms' root mean square), within the bar of 30, being about 12 times too low at 100 °C and 19 times too high at 400. Its activation energy was 54% (0.44 eV) over the slope through those four, which misses the bar of 25%, and the other methods' were 46 to 68% over. The search was widened after the first comparison, in which HSE06 had a factor of 14 and 61%. The four are from one study, by way of a later paper's figure, of films rich in H whose ratio we took to be 1:1:1, and don't lie on one line: deuterium's slope up to 200 °C is 0.89 eV, and H's from 300 °C is 1.29. In crystalline ZnO, where we set no bar as measured slopes disagree, HSE06's diffusivity at 300 °C was about 85 times two measured ones, which traps may lower. Models of films' anneals and transistors' drift that were built on like calculations have missed their tests against measurements.", "cell": {"atoms": "Ga36 Zn36 O90", "side_Å": 12.53, "film's_density_g/cm³": 5.17}, "site": "cell 2, site 115, an O that was chosen at random, apart from its cell's others", "charges": [{"charge": "+1", "start": {"hydrogen_is": "a hydroxyl", "hydrogen": [{"nearest_O_Å": 1.035, "next_O_Å": 1.46, "between_those_O_Å": 2.49, "nearest_O's_metals": "Ga at 1.83 Å (4 O), Zn at 2.00 Å (4 O)", "Bader_charge_e": 0.62}]}, "search": "33 relaxations at neighbouring places, 59 NEBs and 78 saddles", "hops": [{"hop": "the proton moves to another O", "saddles_on_the_way": 2, "at_the_highest": "H turns on its O", "H_moves_Å": [3.09], "film's_change": {"furthest_move": "O by 0.69 Å", "move_over_0.5_Å": "2 O", "bonds_made": "1 Ga–O"}, "saddle": {"its_unstable_mode_moves_most": "H", "hydrogen": [{"nearest_O_Å": 0.98, "next_O_Å": 1.75, "between_those_O_Å": 2.68, "nearest_O's_metals": "Ga at 1.89 Å (4 O), Ga at 1.97 Å (5 O)", "Bader_charge_e": 0.61}], "atoms_within_3.5_Å_of_the_moving_H_xyz": "H 0.00 0.00 0.00; O -0.58 -0.71 0.34; O 0.65 1.18 -1.11; Zn -1.32 1.46 -0.67; Ga 0.77 -2.13 0.57; O 2.11 -0.82 0.85; Zn 2.38 0.38 -0.71; Ga -1.91 -0.44 1.66; O 1.21 -2.27 -1.30; O -2.55 1.20 0.99; Ga 2.21 0.34 2.25; O 1.04 1.69 2.48; O -2.74 0.51 -1.67; O -0.26 -2.38 2.23", "imaginary_wavenumber_cm⁻¹": 134}, "end": {"hydrogen_is": "a hydroxyl", "hydrogen": [{"nearest_O_Å": 0.983, "next_O_Å": 1.9, "between_those_O_Å": 2.87, "nearest_O's_metals": "Ga at 1.90 Å (4 O), Zn at 2.04 Å (5 O), Ga at 2.16 Å (6 O)", "Bader_charge_e": 0.6}]}, "end_over_the_start_eV": {"r²SCAN": 0.21, "HSE06": 0.24, "DD-PBE0": 0.25, "HISS": 0.29, "HSE06, relaxed": 0.24}, "barrier_eV": {"r²SCAN": 0.61, "HSE06": 0.62, "DD-PBE0": 0.61, "HISS": 0.59, "HSE06, relaxed": 0.62}, "barrier's_range_across_methods": {"eV": 0.03, "percent_of_their_mean": 5}, "zero-point_change_eV": 0.0, "other_saddles_that_slow_it": [{"over_r²SCAN's_highest_eV": {"r²SCAN": 0.0, "HSE06": 0.0, "DD-PBE0": 0.0, "HISS": -0.02}, "imaginary_wavenumber_cm⁻¹": 184, "zero-point_change_eV": 0.01, "prefactor_THz": {"100 °C": 4.2, "250 °C": 5.5, "400 °C": 6.7}}], "rates": {"100 °C": {"prefactor_THz": 11.0, "log10_of_the_rate_per_second": {"r²SCAN": 4.3, "HSE06": 4.1, "DD-PBE0": 4.3, "HISS": 4.7, "HSE06, relaxed": 4.0}, "range_in_decades": 0.6, "H's_rate_over_D's": 1.0}, "250 °C": {"prefactor_THz": 14.0, "log10_of_the_rate_per_second": {"r²SCAN": 6.8, "HSE06": 6.6, "DD-PBE0": 6.8, "HISS": 7.0, "HSE06, relaxed": 6.6}, "range_in_decades": 0.5, "H's_rate_over_D's": 1.0}, "400 °C": {"prefactor_THz": 16.0, "log10_of_the_rate_per_second": {"r²SCAN": 8.2, "HSE06": 8.0, "DD-PBE0": 8.1, "HISS": 8.3, "HSE06, relaxed": 8.0}, "range_in_decades": 0.4, "H's_rate_over_D's": 1.0}}, "notes": ["Its rates, and H's over D's (in r²SCAN), count the other saddle given too, while the barrier and the prefactor beside them are those of r²SCAN's highest alone. A height over it is from single points at both saddles, as the search left them, with spin tested only at a narrow gap. Relaxed HSE06 takes HSE06's."]}, {"hop": "the proton moves to another O", "saddles_on_the_way": 2, "H_moves_Å": [2.09], "film's_change": {"furthest_move": "Zn by 1.21 Å", "move_over_0.5_Å": "1 Zn and 1 Ga", "bonds_broken": "1 Zn–O", "bonds_made": "2 Ga–O and 1 Zn–O"}, "saddle": {"its_unstable_mode_moves_most": "H", "hydrogen": [{"nearest_O_Å": 1.216, "next_O_Å": 1.26, "between_those_O_Å": 2.47, "nearest_O's_metals": "Ga at 1.91 Å (5 O), Zn at 1.98 Å (5 O), Ga at 2.02 Å (6 O)", "Bader_charge_e": 0.61}], "atoms_within_3.5_Å_of_the_moving_H_xyz": "H 0.00 0.00 0.00; O 0.80 -0.26 0.88; O -0.94 0.23 -0.81; Zn -0.46 -1.48 -1.72; Zn 1.25 1.65 1.14; Zn -2.29 0.63 0.65; Ga -0.31 -0.46 2.42; O -0.98 1.29 1.94; O 0.24 -2.57 -0.20; Ga 1.95 -1.92 0.82; O -1.79 -1.51 1.79; Zn -1.02 1.23 -2.51; O 2.74 1.60 -0.19; Ga -1.21 -2.99 0.79", "imaginary_wavenumber_cm⁻¹": 915}, "end": {"hydrogen_is": "a hydroxyl", "hydrogen": [{"nearest_O_Å": 0.983, "next_O_Å": 1.95, "between_those_O_Å": 2.87, "nearest_O's_metals": "Zn at 2.01 Å (4 O), Zn at 2.06 Å (4 O), Zn at 2.18 Å (4 O)", "Bader_charge_e": 0.6}]}, "end_over_the_start_eV": {"r²SCAN": 0.39, "HSE06": 0.46, "DD-PBE0": 0.49, "HISS": 0.57, "HSE06, relaxed": 0.46}, "barrier_eV": {"r²SCAN": 0.65, "HSE06": 0.77, "DD-PBE0": 0.85, "HISS": 1.02, "HSE06, relaxed": 0.77}, "barrier's_range_across_methods": {"eV": 0.38, "percent_of_their_mean": 46}, "zero-point_change_eV": -0.19, "other_saddles_that_slow_it": [{"over_r²SCAN's_highest_eV": {"r²SCAN": -0.04, "HSE06": -0.07, "DD-PBE0": -0.12, "HISS": -0.23}, "imaginary_wavenumber_cm⁻¹": 42, "zero-point_change_eV": -0.04, "prefactor_THz": {"100 °C": 13.0, "250 °C": 13.0, "400 °C": 13.0}}], "rates": {"100 °C": {"prefactor_THz": 2000.0, "log10_of_the_rate_per_second": {"r²SCAN": 4.9, "HSE06": 3.7, "DD-PBE0": 3.2, "HISS": 1.4, "HSE06, relaxed": 3.7}, "range_in_decades": 3.5, "H's_rate_over_D's": 0.8}, "250 °C": {"prefactor_THz": 650.0, "log10_of_the_rate_per_second": {"r²SCAN": 7.2, "HSE06": 6.4, "DD-PBE0": 6.0, "HISS": 4.8, "HSE06, relaxed": 6.4}, "range_in_decades": 2.4, "H's_rate_over_D's": 0.9}, "400 °C": {"prefactor_THz": 380.0, "log10_of_the_rate_per_second": {"r²SCAN": 8.5, "HSE06": 7.9, "DD-PBE0": 7.6, "HISS": 6.7, "HSE06, relaxed": 7.9}, "range_in_decades": 1.8, "H's_rate_over_D's": 0.9}}, "notes": ["Its rates, and H's over D's (in r²SCAN), count the other saddle given too, while the barrier and the prefactor beside them are those of r²SCAN's highest alone. A height over it is from single points at both saddles, as the search left them, with spin tested only at a narrow gap. Relaxed HSE06 takes HSE06's."]}, {"hop": "the proton moves to another O", "saddles_on_the_way": 3, "H_moves_Å": [3.45], "film's_change": {"furthest_move": "Zn by 0.98 Å", "move_over_0.5_Å": "1 Zn and 1 O", "bonds_broken": "2 Zn–O", "bonds_made": "1 Ga–O and 2 Zn–O"}, "saddle": {"its_unstable_mode_moves_most": "H", "hydrogen": [{"nearest_O_Å": 1.172, "next_O_Å": 1.28, "between_those_O_Å": 2.42, "nearest_O's_metals": "Ga at 1.85 Å (4 O), Ga at 1.87 Å (4 O)", "Bader_charge_e": 0.63}], "atoms_within_3.5_Å_of_the_moving_H_xyz": "H 0.00 0.00 0.00; O -0.88 0.05 -0.77; O 0.76 -0.34 0.97; Ga -1.51 -1.52 -0.02; Zn 1.72 1.38 0.80; O 2.32 0.74 -1.01; Ga -0.04 -0.81 2.53; O -0.27 -2.72 -0.66; Ga -1.31 0.83 -2.41; O -1.59 -1.56 1.83; O 0.32 2.79 1.12; Zn 2.96 -0.88 -0.22; Ga 1.68 1.23 -2.66", "imaginary_wavenumber_cm⁻¹": 847}, "end": {"hydrogen_is": "a hydroxyl", "hydrogen": [{"nearest_O_Å": 0.995, "next_O_Å": 1.72, "between_those_O_Å": 2.69, "nearest_O's_metals": "Ga at 1.86 Å (4 O), Ga at 1.93 Å (5 O)", "Bader_charge_e": 0.62}]}, "end_over_the_start_eV": {"r²SCAN": 0.28, "HSE06": 0.3, "DD-PBE0": 0.31, "HISS": 0.37, "HSE06, relaxed": 0.3}, "barrier_eV": {"r²SCAN": 0.84, "HSE06": 0.9, "DD-PBE0": 0.95, "HISS": 1.08, "HSE06, relaxed": 0.9}, "barrier's_range_across_methods": {"eV": 0.25, "percent_of_their_mean": 26}, "zero-point_change_eV": -0.16, "other_saddles_that_slow_it": [{"over_r²SCAN's_highest_eV": {"r²SCAN": -0.09, "HSE06": -0.11, "DD-PBE0": -0.14, "HISS": -0.2}, "imaginary_wavenumber_cm⁻¹": 128, "zero-point_change_eV": -0.03, "prefactor_THz": {"100 °C": 9.6, "250 °C": 11.0, "400 °C": 12.0}}], "rates": {"100 °C": {"prefactor_THz": 2200.0, "log10_of_the_rate_per_second": {"r²SCAN": 2.9, "HSE06": 2.3, "DD-PBE0": 1.9, "HISS": 0.6, "HSE06, relaxed": 2.3}, "range_in_decades": 2.3, "H's_rate_over_D's": 1.0}, "250 °C": {"prefactor_THz": 730.0, "log10_of_the_rate_per_second": {"r²SCAN": 5.8, "HSE06": 5.4, "DD-PBE0": 5.1, "HISS": 4.2, "HSE06, relaxed": 5.3}, "range_in_decades": 1.6, "H's_rate_over_D's": 1.0}, "400 °C": {"prefactor_THz": 440.0, "log10_of_the_rate_per_second": {"r²SCAN": 7.5, "HSE06": 7.1, "DD-PBE0": 6.9, "HISS": 6.2, "HSE06, relaxed": 7.1}, "range_in_decades": 1.3, "H's_rate_over_D's": 1.0}}, "notes": ["Its rates, and H's over D's (in r²SCAN), count the other saddle given too, while the barrier and the prefactor beside them are those of r²SCAN's highest alone. A height over it is from single points at both saddles, as the search left them, with spin tested only at a narrow gap. Relaxed HSE06 takes HSE06's."]}], "notes": ["It also shifts to and from a neighbouring place, over less than 0.2 eV and with too low a barrier back to count as a hop."]}, {"charge": "−1", "start": {"hydrogen_is": "H on metal", "hydrogen": [{"nearest_O_Å": 2.396, "its_metals": "Zn at 1.60 Å (3 O), Zn at 1.86 Å (4 O)", "Bader_charge_e": -0.44}]}, "search": "22 relaxations at neighbouring places, 21 NEBs and 21 saddles", "hops": [{"hop": "H moves among the metals", "saddles_on_the_way": 1, "H_moves_Å": [2.76], "film's_change": {"furthest_move": "O by 1.18 Å", "move_over_0.5_Å": "2 O", "bonds_broken": "1 Zn–O"}, "saddle": {"its_unstable_mode_moves_most": "H", "hydrogen": [{"nearest_O_Å": 2.474, "its_metals": "Zn at 1.58 Å (3 O)", "Bader_charge_e": -0.4}], "atoms_within_3.5_Å_of_the_moving_H_xyz": "H 0.00 0.00 0.00; Zn 0.29 0.06 1.55; O 1.02 -1.91 -1.19; O 2.33 0.04 1.16; O -1.83 0.71 1.76; Zn -0.44 -2.63 -0.15; Ga 2.43 -1.10 -0.28; O -1.35 -2.03 1.46; O -0.77 2.75 -0.19; Zn 1.10 2.71 -0.48; Ga -2.69 -0.76 1.19; Ga -1.73 2.51 1.37; O -1.20 1.28 -3.00", "imaginary_wavenumber_cm⁻¹": 131}, "end": {"hydrogen_is": "H on metal", "hydrogen": [{"nearest_O_Å": 2.47, "its_metals": "Zn at 1.70 Å (3 O), Zn at 1.71 Å (3 O)", "Bader_charge_e": -0.43}]}, "end_over_the_start_eV": {"r²SCAN": 0.24, "HSE06": 0.28, "DD-PBE0": 0.31, "HISS": 0.36, "HSE06, relaxed": 0.29}, "barrier_eV": {"r²SCAN": 0.67, "HSE06": 0.73, "DD-PBE0": 0.75, "HISS": 0.79, "HSE06, relaxed": 0.73}, "barrier's_range_across_methods": {"eV": 0.12, "percent_of_their_mean": 16}, "zero-point_change_eV": -0.06, "rates": {"100 °C": {"prefactor_THz": 78.0, "log10_of_the_rate_per_second": {"r²SCAN": 4.8, "HSE06": 4.1, "DD-PBE0": 3.8, "HISS": 3.2, "HSE06, relaxed": 4.0}, "range_in_decades": 1.6, "H's_rate_over_D's": 1.3}, "250 °C": {"prefactor_THz": 64.0, "log10_of_the_rate_per_second": {"r²SCAN": 7.3, "HSE06": 6.8, "DD-PBE0": 6.6, "HISS": 6.2, "HSE06, relaxed": 6.7}, "range_in_decades": 1.1, "H's_rate_over_D's": 1.2}, "400 °C": {"prefactor_THz": 58.0, "log10_of_the_rate_per_second": {"r²SCAN": 8.7, "HSE06": 8.3, "DD-PBE0": 8.1, "HISS": 7.8, "HSE06, relaxed": 8.3}, "range_in_decades": 0.9, "H's_rate_over_D's": 1.1}}}, {"hop": "from H on metal to a hydroxyl", "saddles_on_the_way": 1, "H_moves_Å": [2.18], "film's_change": {"furthest_move": "O by 0.66 Å", "move_over_0.5_Å": "2 O", "bonds_broken": "1 Zn–O", "bonds_made": "1 Ga–O and 1 Zn–O"}, "saddle": {"its_unstable_mode_moves_most": "H", "hydrogen": [{"nearest_O_Å": 1.264, "next_O_Å": 2.64, "between_those_O_Å": 2.9, "nearest_O's_metals": "Ga at 1.83 Å (4 O), Ga at 1.84 Å (4 O)", "Bader_charge_e": 0.11}], "atoms_within_3.5_Å_of_the_moving_H_xyz": "H 0.00 0.00 0.00; O 0.82 -0.08 -0.96; Zn -0.90 -1.33 0.71; Zn -0.09 0.89 1.88; Ga 2.24 0.36 0.12; O 1.57 1.82 1.08; Ga 0.64 -0.17 -2.78; O 2.54 -1.20 1.15; O -2.15 -2.09 -0.77; O -0.07 -3.16 0.82; O -2.25 -1.15 2.11; O -1.97 1.73 2.08; Ga 1.79 -2.92 0.69", "imaginary_wavenumber_cm⁻¹": 1206}, "end": {"hydrogen_is": "a hydroxyl", "hydrogen": [{"nearest_O_Å": 0.993, "next_O_Å": 2.85, "between_those_O_Å": 2.94, "nearest_O's_metals": "Ga at 1.87 Å (4 O), Ga at 1.89 Å (4 O)", "Bader_charge_e": 0.53}], "trapped_electrons": {"of_the_highest_filled_level": "Zn with 3 O has 19% (and gains 0.48 e), Zn with 3 O has 19% (and gains 0.57 e)", "closest_of_those_metals": "Zn–Zn at 2.54 Å, against 3.33 in the perfect film"}}, "end_over_the_start_eV": {"r²SCAN": 1.33, "HSE06": 1.34, "DD-PBE0": 1.42, "HISS": 1.63, "HSE06, relaxed": 1.33}, "barrier_eV": {"r²SCAN": 1.55, "HSE06": 1.61, "DD-PBE0": 1.71, "HISS": 1.92, "HSE06, relaxed": 1.62}, "barrier's_range_across_methods": {"eV": 0.37, "percent_of_their_mean": 22}, "zero-point_change_eV": -0.12, "rates": {"100 °C": {"prefactor_THz": 3300.0, "log10_of_the_rate_per_second": {"r²SCAN": -5.4, "HSE06": -6.3, "DD-PBE0": -7.5, "HISS": -10.4, "HSE06, relaxed": -6.3}, "range_in_decades": 5.0, "H's_rate_over_D's": 2.8}, "250 °C": {"prefactor_THz": 1300.0, "log10_of_the_rate_per_second": {"r²SCAN": 0.2, "HSE06": -0.4, "DD-PBE0": -1.3, "HISS": -3.4, "HSE06, relaxed": -0.5}, "range_in_decades": 3.6, "H's_rate_over_D's": 2.1}, "400 °C": {"prefactor_THz": 850.0, "log10_of_the_rate_per_second": {"r²SCAN": 3.4, "HSE06": 2.9, "DD-PBE0": 2.1, "HISS": 0.6, "HSE06, relaxed": 2.8}, "range_in_decades": 2.8, "H's_rate_over_D's": 1.8}}, "notes": ["At the end, in r²SCAN, the highest filled level lies over the conduction edge or within 0.3 eV of it, so in a larger cell the band may take its electrons."]}]}], "note_on_the_runs": "A run of rough relaxations has up to four, with the time of all and the steps of the longest.", "run_times": ["rough r²SCAN relaxations of a search, in our DFT code, 17 runs (163 atoms): 135 to 1,500 s each on 4 vCPUs (AMD EPYC, Intel Xeon).", "rough r²SCAN bands, with their saddles and descents, in our DFT code, 63 runs (163 atoms): 177 to 10,269 s each on 4 vCPUs (AMD EPYC, Intel Xeon).", "rough r²SCAN bands, with their saddles and descents, in our DFT code, 9 runs (163 atoms): 18 to 108 s each on one H100.", "rough r²SCAN bands, with their saddles and descents, in our DFT code, 8 runs (163 atoms): 205 to 1,217 s each on 8 vCPUs (AMD EPYC, Intel Xeon).", "r²SCAN saddle search and single point, in our DFT code, 5 runs (163 atoms): 195 to 662 s each on 8 vCPUs (AMD EPYC, Intel Xeon).", "single points in HSE06, DD-PBE0, HISS, with the search for lower states, in our DFT code, 10 runs (163 atoms): 37 to 64 s each on one H100.", "HSE06 saddle search and single point, in our DFT code, 5 runs (163 atoms): 24 to 38 s each on one H100.", "r²SCAN relaxation and single point, in our DFT code, 5 runs (163 atoms): 138 to 577 s each on 8 vCPUs (AMD EPYC, Intel Xeon).", "HSE06 relaxation and single point, in our DFT code, 5 runs (163 atoms): 21 to 25 s each on one H100.", "the whole cell's rough r²SCAN force constants, by finite differences, in our DFT code, 10 runs (163 atoms): 157 to 205 s each on one H100.", "single points in r²SCAN, HSE06, DD-PBE0, HISS, with the search for lower states, in our DFT code, 6 runs (163 atoms): 38 to 69 s each on one H100."]}